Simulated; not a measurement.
{"formula": "ZrNb(PO4)3", "space_group": "R3c", "property": "electronic permittivity and Born charges", "method": {"name": "HSE06 perturbation theory, with the ions held, on the structure from r²SCAN", "program": "dft", "known_error": "In our tests of HSE06 on 19 crystals without moments, the electronic permittivity was typically 2% from the measured one, and at worst 35% too low."}, "notes": ["The indices and the reflectance, at normal incidence, hold well below the gap and above the vibrations, and the polarisability is by Clausius and Mossotti's relation. A single permittivity is a mean over directions, and the single index and the reflectance follow from the mean electronic permittivity. The principal indices are listed lowest first, and the birefringence is their spread.", "Tensors have x along a and y in the plane of a and b, and a Born tensor is that of the atom at its site's listed position, with a row for each direction of the field. An element's sites are numbered in the structure's order.", "The structure's stability wasn't tested in HSE06.", "The remaining notes are on the crystal's structure and ground state.", "In a wide-gap oxide of Ti, V, Nb, Ta, Mo or W, the gap in r²SCAN is typically 0 to 15% below the measured edge of absorption, by our tests."], "values": {"electronic_permittivity": 2.96, "refractive_index": 1.72, "principal_refractive_indices": [1.698, 1.73, 1.73], "birefringence": 0.032, "reflectance_below_the_gap": 0.07, "electronic_polarisability_Å3_per_formula_unit": 23.8, "electronic_permittivity_tensor": [[2.99, 0, 0], [0, 2.99, 0], [0, 0, 2.88]], "born_charges_e": [{"site": "Zr", "mean": 5.69, "tensor": [[5.84, 0.16, 0], [-0.16, 5.84, 0], [0, 0, 5.39]]}, {"site": "Nb", "mean": 7.03, "tensor": [[7.05, -0.29, 0], [0.29, 7.05, 0], [0, 0, 7.0]]}, {"site": "P", "mean": 4.7, "tensor": [[4.37, 0.18, -0.25], [0.08, 5.31, 0.75], [-0.91, 1.12, 4.42]]}, {"site": "O1", "mean": -2.03, "tensor": [[-1.63, 0.71, 0.69], [0.64, -2.06, -1.06], [0.46, -1.01, -2.4]]}, {"site": "O2", "mean": -2.45, "tensor": [[-1.41, 1.03, 0.53], [1.09, -4.08, -1.49], [0.7, -1.72, -1.86]]}, {"site": "O3", "mean": -2.2, "tensor": [[-1.58, -0.93, -0.48], [-0.93, -3.44, -0.89], [-0.7, -1.17, -1.57]]}, {"site": "O4", "mean": -2.26, "tensor": [[-1.42, -0.72, -0.74], [-0.79, -2.65, -1.71], [-0.68, -1.56, -2.71]]}]}, "structure": {"cell": {"a": 8.811, "c": 22.519}, "sites": [["Zr", "6a", 0, 0, -0.0022], ["Nb", "6a", 0, 0, 0.2159], ["P", "18b", 0.0584, 0.3805, 0.2749], ["O", "18b", 0.0201, 0.1954, 0.5537], ["O", "18b", 0.0463, 0.2002, 0.2653], ["O", "18b", 0.1418, 0.458, 0.6182], ["O", "18b", 0.1755, 0.4663, 0.3299]], "relaxed_in": "r²SCAN", "starting_structure": "a calculated one from the Materials Project"}, "ground_state": {"method": "r²SCAN", "program": "dft", "energy_above_hull_meV_per_atom": 0, "magnetic_order": "none"}, "run_times": {"this_property": ["HSE06 single point (34 atoms, 9 k-points): 26 s on 16 vCPUs (AMD EPYC).", "HSE06 DFPT permittivity and Born charges with their ground state (34 atoms, 9 k-points, further k-points of its own for the field's response): 67 s on 32 vCPUs (AMD EPYC).", "Together these used 43 vCPU-minutes."]}}